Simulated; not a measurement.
{"formula": "Ba2Cd2As3", "space_group": "C2/m", "property": "lattice thermal conductivity", "of": {"temperature_K": 300}, "method": {"name": "the phonons' Boltzmann equation with three-phonon, four-phonon and isotope scattering, and wave-like tunnelling between branches, on forces from r²SCAN+rVV10", "program": "The DFT code, phono3py 4.13 and FourPhonon 1.3, with our own scripts for the force constants", "known_error": "In our test of r²SCAN near 300 K on 44 crystals that are bonded in three dimensions, it lay typically 13% above single crystals' measured values and 50% above polycrystals', and one in ten was off by a factor of 2."}, "notes": ["The conductivity is a mean over directions, for the perfect lattice as it is at 0 K, whether or not that survives to this temperature.", "The force constants were fitted to the forces in 100 randomly displaced supercells, with Born charges found by perturbation theory with r²SCAN.", "The strongest bonds set the cubic forces' share, which says little of a loosely held atom.", "The carriers' medians are weighted by the heat that each mode carries, and that of the free path needn't be the product of the other two. These medians follow whichever modes still carry the heat, so more scattering can raise them.", "Branches are counted from the lowest at each wavevector.", "The phonons' mesh has 450 wavevectors, and a listed mode's share of the heat is that of all its equivalent wavevectors together. The modes nearest Γ also stand for the longer waves that the mesh misses, so their shares, and those of the lowest frequencies, depend on the mesh.", "Tunnelling between branches is in the conductivity, and is left out of the shares of the heat and of the medians.", "An element's sites are numbered in the order in which the structure lists them.", "Wavevectors q are in the reciprocal axes of the conventional cell."], "caution": "The crystal's structure or ground state is in some doubt; see the notes after the results.", "structure": {"cell": {"a": 17.216, "b": 4.56, "c": 12.747, "beta": 126.73}, "sites": [["Ba", "4i", 0.1077, 0, 0.4521], ["Ba", "4i", 0.2314, 0, 0.8318], ["Cd", "4i", 0.0893, 0, 0.1512], ["Cd", "4i", 0.4584, 0, 0.1855], ["As", "4i", 0.1156, 0, 0.9607], ["As", "4i", 0.3482, 0, 0.7005], ["As", "4i", 0.4278, 0, 0.383]], "relaxed_in": "r²SCAN+rVV10", "starting_structure": "a measured one from the Crystallography Open Database"}, "values": {"conductivity_W_per_m_K": 1.8, "conductivity_by_axis_W_per_m_K": {"a": 1.6, "b": 2.2, "c": 1.7}, "principal_conductivities_W_per_m_K": [1.4, 1.7, 2.2], "isotopically_pure_conductivity_W_per_m_K": 1.8, "conductivity_in_100_nm_grains_W_per_m_K": 1.2, "conductivity_by_axis_within_one_100_nm_grain_W_per_m_K": {"a": 1.1, "b": 1.6, "c": 1.1}, "frequency_below_which_heat_is_carried_in_100_nm_grains_cm-1": {"50%": 41, "90%": 96}, "percent_of_heat_by_the_lowest_three_branches_in_100_nm_grains": 63, "lattice_thermal_diffusivity_mm2_per_s": 1.3, "isochoric_heat_capacity_MJ_per_m3_K": 1.41, "heat_carriers": {"median_free_path_nm": 36, "median_speed_km_per_s": 1.9, "median_lifetime_ps": 17, "percent_of_heat_capacity_that_carries_half_the_heat": 0.61}, "frequency_below_which_heat_is_carried_cm-1": {"50%": 31, "90%": 84}, "percent_of_heat_by_frequency_cm-1": {"0 to 20": 25, "20 to 40": 38, "40 to 60": 19, "60 to 80": 7, "80 to 100": 6, "100 to 120": 4, "over 120": 2}, "percent_of_heat_by_branch": {"1": 24, "2": 22, "3": 28, "4": 2, "5": 4, "6": 1, "7 to 42": 18}, "modes_that_carry_the_most_heat": [{"branch": 3, "at": "q = (0, 1/15, 0)", "equivalent_wavevectors": 2, "frequency_cm-1": 19, "speed_km_per_s": 3.8, "lifetime_ps": 83, "percent_of_heat": 4.7}, {"branch": 3, "at": "q = (0, 0, 1/5)", "equivalent_wavevectors": 2, "frequency_cm-1": 24, "speed_km_per_s": 3.6, "lifetime_ps": 50, "percent_of_heat": 3.6}, {"branch": 3, "at": "q = (1/3, 0, −1/5)", "equivalent_wavevectors": 2, "frequency_cm-1": 27, "speed_km_per_s": 3.9, "lifetime_ps": 32, "percent_of_heat": 2.8}, {"branch": 3, "at": "q = (1/3, 1/15, −1/5)", "equivalent_wavevectors": 4, "frequency_cm-1": 31, "speed_km_per_s": 3.7, "lifetime_ps": 22, "percent_of_heat": 2.7}, {"branch": 1, "at": "q = (0, 1/15, 1/5)", "equivalent_wavevectors": 4, "frequency_cm-1": 16, "speed_km_per_s": 1.9, "lifetime_ps": 71, "percent_of_heat": 2.4}, {"branch": 3, "at": "q = (1/3, 0, 0)", "equivalent_wavevectors": 2, "frequency_cm-1": 29, "speed_km_per_s": 3.4, "lifetime_ps": 32, "percent_of_heat": 2.0}, {"branch": 3, "at": "q = (0, 1/15, 1/5)", "equivalent_wavevectors": 4, "frequency_cm-1": 32, "speed_km_per_s": 3.7, "lifetime_ps": 17, "percent_of_heat": 2.0}, {"branch": 2, "at": "q = (1/3, 0, −1/5)", "equivalent_wavevectors": 2, "frequency_cm-1": 15, "speed_km_per_s": 2.1, "lifetime_ps": 67, "percent_of_heat": 1.8}], "heat_capacity_weighted_anharmonic_linewidth_percent_of_frequency": 2.4, "cubic_forces_at_classical_thermal_displacements_percent_of_harmonic": 22, "four_phonon_percent_of_heat_carrying_phonons_scattering": 6, "tunnelling_percent_of_conductivity": 8}, "ground_state": {"method": "r²SCAN+rVV10", "program": "dft", "energy_above_hull_meV_per_atom": 0, "magnetic_order": "none"}, "notes_on_the_results": {"notes": ["The direction of the lowest principal value lies 9° from the normal to b and c.", "The conductivity would be 7% higher without four-phonon scattering, and 1% lower in the relaxation-time approximation.", "Our own correction for the longest sound waves, which phono3py's mesh samples poorly, gives 15% of the conductivity.", "The grains' walls are taken to scatter every phonon. The conductivity in grains includes 0.14 W/(m K) of tunnelling, which was calculated again with the walls' scattering added to the modes' widths. The values by axis within one grain include tunnelling.", "Tunnelling isn't calculated again for the mean values without four-phonon scattering and with one isotope of each element, but is held at 0.14 W/(m K).", "By the fitted force constants, the lowest optical mode at Γ is 50 cm⁻¹, with 64% of its kinetic energy on Cd (37% on Cd1 and 27% on Cd2), 21% on As (16% on As2) and 15% on Ba; and the lowest mode of the waves that double the cell, at q = (0, 0, 1/2), is 31 cm⁻¹, moving the atoms mostly along a, with 52% of its kinetic energy on Cd (33% on Cd1 and 19% on Cd2), 26% on Ba (26% on Ba2) and 22% on As (13% on As1). Under 40 cm⁻¹ the fit can be off by tens of cm⁻¹, and can hide a weak instability. A mode can be low because its atoms are heavy, so these shares needn't show which atom is held most loosely.", "A separate calculation of its harmonic spectrum, by frozen waves, found no imaginary mode at its own wavevectors.", "The remaining notes are on the crystal's structure and ground state.", "In r²SCAN+rVV10, a gap as narrow as this crystal's is often half the real one, or less."]}, "run_times": {"this_property": ["Drawing of randomly displaced supercells: 2 s on 4 vCPUs (AMD EPYC).", "r²SCAN+rVV10 single point, 104 runs: from 19 s (42 atoms, 12 k-points) to 4.2 min (70 atoms, 32 k-points) on 16 vCPUs, summing to 2.4 h.", "r²SCAN DFPT permittivity and Born charges with their ground state (14 atoms, 108 k-points, further k-points of its own for the field's response): 3.6 min on 16 vCPUs (Intel Xeon).", "phono3py and FourPhonon, phonon Boltzmann transport with three-phonon scattering and randomly sampled four-phonon processes, after a fit of force constants to given forces (14 atoms, 450 three-phonon q-points): 4.5 min on 16 vCPUs (AMD EPYC).", "Together these used 40 vCPU-hours."]}}